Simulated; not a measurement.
{"formula": "La2Cu2SnSi", "space_group": "P-6m2", "property": "orbital make-up of the electronic states", "method": {"name": "r²SCAN, with Löwdin's projections of the states", "program": "our DFT code", "known_error": "In our tests on 61 crystals, our DFT code and VASP agreed within 0.05 eV on a centre and 1 point on a share nine times in ten, but another choice of orbitals often changes a share by 10 to 60% of itself, and typically moves a centre by 0.1 eV, or by 0.3 for an early metal's d and 0.7 for a metal's p."}, "notes": ["Our DFT code projects the states on free atoms' orbitals, made orthogonal by Löwdin's method, and our own script averages over energy, so counts and shares are approximate.", "A shell's centre is the mean energy of the middle 80% of its filled states, over all its element's atoms, and its marks are the means around their 10% and 90% points. Its count includes its share of the bonds, so a formally empty shell has one too.", "Energies are from the Fermi level, and states are counted down to −12 eV, or −17 for La 5d, Sn 5s, Sn 5p and Si 3p. A shell may have gaps between its marks, so its centre is a mean and needn't be a level. Weight in a distant band can pull a mark far out, and the centre too.", "Densities of states are of both spins, and are converged to about 5%, except beside narrow peaks and in dips. Those at the Fermi level are averaged over about 0.1 eV, so beside a steep edge they take in its tail.", "The rest of the states lies in shells that aren't named, such as most elements' outer s, or in no orbital, as between the atoms. Most metals' empty p shells aren't projected on, so their neighbours' counts and shares take in part of that weight.", "The d shell of La is wide enough to take in part of the neighbours' states, so its weight in the filled states and at the Fermi level can be too high.", "The f shell of La is empty in the free atom, so its count is mixed in from other states, and its weight in the filled states and at the Fermi level depends much on the projection.", "These states are calculated without spin–orbit coupling, which would split Sn 5p."], "structure": {"cell": {"a": 4.394, "c": 8.41}, "sites": [["La", "2g", 0, 0, 0.2377], ["Cu", "1c", "1/3", "2/3", 0], ["Cu", "1f", "2/3", "1/3", 0.5], ["Sn", "1d", "1/3", "2/3", 0.5], ["Si", "1e", "2/3", "1/3", 0]], "relaxed_in": "r²SCAN", "starting_structure": "a calculated one from the Open Quantum Materials Database"}, "values": {"filled_shells": {"La 5d": {"electrons_per_atom": 2.0, "centre_eV": -2.46, "lower_mark_eV": -6.7, "upper_mark_eV": -0.7}, "La 4f": {"electrons_per_atom": 0.2, "centre_eV": -1.71, "lower_mark_eV": -4.4, "upper_mark_eV": -0.5}, "Cu 3d": {"electrons_per_atom": 9.7, "centre_eV": -3.28, "lower_mark_eV": -3.8, "upper_mark_eV": -2.6}, "Sn 5s": {"electrons_per_atom": 1.4, "centre_eV": -7.59, "lower_mark_eV": -8.4, "upper_mark_eV": -4.1}, "Sn 5p": {"electrons_per_atom": 3.3, "centre_eV": -2.09, "lower_mark_eV": -4.3, "upper_mark_eV": -0.7}, "Si 3p": {"electrons_per_atom": 3.3, "centre_eV": -2.22, "lower_mark_eV": -4.4, "upper_mark_eV": -0.8}}, "states_at_the_fermi_level_per_eV_per_atom": 0.38, "mean_states_per_eV_per_atom_in_ranges_from_the_fermi_level": {"−1.5 to 0 eV": 0.61, "−0.3 to 0 eV": 0.17, "0 to 0.3 eV": 1.03, "0 to 1.5 eV": 0.54}, "shares_at_the_fermi_level_percent": {"La 5d": 65, "Sn 5p": 8, "Si 3p": 6, "Cu 3d": 6, "La 4f": 3, "the rest": 11}, "states_at_the_fermi_level_per_eV_per_atom_of_its_element": {"La 5d": 0.74, "La 4f": 0.035, "Cu 3d": 0.065, "Sn 5s": 0.004, "Sn 5p": 0.19, "Si 3p": 0.14}}, "ground_state": {"method": "r²SCAN", "program": "our DFT code", "energy_above_hull_meV_per_atom": 30, "magnetic_order": "none"}, "notes_on_the_results": {"notes": ["Within 1.5 eV of the Fermi level the density of states, per eV and atom and averaged over about 0.1 eV, is highest (1.42) at −0.90 eV. It stays above half of that from −1.18 to −0.68 eV. Within 1.5 eV of the Fermi level it is lowest (0.13) at −0.25 eV."]}, "run_times": {"this_property": ["Our DFT code, r²SCAN single point with density of states (6 atoms, 405 k-points, 2,312-point k-mesh for the density of states): 53 s on 4 vCPUs (AMD EPYC)."]}}